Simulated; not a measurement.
{"formula": "Sr4LaMg5", "space_group": "P4/mmm", "property": "electric field gradients and quadrupole couplings", "method": {"name": "r²SCAN", "program": "dft", "known_error": "In our tests on 74 crystals, none a known magnet or with a U, 83 quadrupole couplings lay typically 10% from the measured ones, but small ones can be far off, and in four salts with nearly degenerate d orbitals Fe's Mössbauer splittings were mostly 1.6 to 3 times too large."}, "notes": ["The gradients are for atoms at rest. Vzz is the tensor's principal value of largest size. A coupling is the size of eQVzz/h, for the isotope's tabulated quadrupole moment Q (Stone, IAEA, INDC(NDS)-0833, 2021). A site's number counts its element's sites in the structure's order.", "The gradients are those of the magnetic state, whose order, uneven filling of the orbitals or slight distortion can give a site a gradient or an asymmetry that the structure's symmetry forbids. Where it makes a site's atoms differ, the largest is given. An NQR line leaves out the hyperfine field of that order, which would split it."], "caution": "Some of these results are doubtful; see the notes after them.", "structure": {"cell": {"a": 4.12, "c": 21.119}, "sites": [["Sr", "2g", 0, 0, 0.1934], ["Sr", "2g", 0, 0, 0.3974], ["La", "1a", 0, 0, 0], ["Mg", "1d", 0.5, 0.5, 0.5], ["Mg", "2h", 0.5, 0.5, 0.0893], ["Mg", "2h", 0.5, 0.5, 0.2964]], "relaxed_in": "r²SCAN", "starting_structure": "a calculated one from the Alexandria database"}, "values": {"sites": {"Sr1": {"Vzz_1e21_V_per_m2": -1.33, "asymmetry": 0.0, "isotope": "87Sr", "quadrupole_coupling_size_MHz": 9.8, "highest_NQR_line_MHz": 1.63}, "Sr2": {"Vzz_1e21_V_per_m2": -0.71, "asymmetry": 0.0, "isotope": "87Sr", "quadrupole_coupling_size_MHz": 5.23, "highest_NQR_line_MHz": 0.871}, "La": {"Vzz_1e21_V_per_m2": 3.81, "asymmetry": 0.0, "Vzz_axis": "along c", "isotope": "139La", "quadrupole_coupling_size_MHz": 19.0, "highest_NQR_line_MHz": 4.06}, "Mg1": {"Vzz_1e21_V_per_m2": -0.07, "asymmetry": 0.0, "isotope": "25Mg", "quadrupole_coupling_size_MHz": 0.36, "highest_NQR_line_MHz": 0.108}, "Mg2": {"Vzz_1e21_V_per_m2": -0.03}, "Mg3": {"Vzz_1e21_V_per_m2": -0.06, "asymmetry": 0.0, "isotope": "25Mg", "quadrupole_coupling_size_MHz": 0.295, "highest_NQR_line_MHz": 0.089}}}, "ground_state": {"method": "r²SCAN", "program": "dft", "energy_above_hull_meV_per_atom": 38, "magnetic_order": "ferromagnetic", "kind_of_order_is_decided_in_this_method": false}, "notes_on_the_results": {"notes": ["At Sr1, Sr2, Mg1, Mg2 and Mg3, a coarser mesh of k-points may change the gradient by up to a quarter, or by 0.04 × 10²¹ V/m² where it is small.", "At Mg2 the asymmetry comes out as 0.00, and 25Mg's coupling and highest NQR line as 0.135 and 0.04 MHz. Only Vzz is given as a value, and it shows only that the gradient is near zero, since in a metal so small a one may be mostly the k-mesh's noise.", "The remaining notes are on the crystal's structure and ground state.", "The magnetic order is undecided, since the lowest states are too close to rank with confidence. DFT often gives a metal weak moments that the real one lacks, so this one's may not be real."]}, "run_times": {"this_property": ["r²SCAN single point with electric field gradients, 2 runs (10 atoms, spin-polarised): 42 s (512 k-points) and 70 s (1,176 k-points) on 16 vCPUs (AMD EPYC)."]}}